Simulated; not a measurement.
{"formula": "Ca2Au5Ga4", "space_group": "Fmmm", "property": "Bader charges", "method": {"name": "r²SCAN, with Bader's analysis of the density", "program": "our DFT code", "known_error": "In our tests on over 100 crystals, our DFT code's and VASP's mean charges of an element differed by 0.01 e in the median, and by about 0.3 e at most, in perchlorates, where our DFT code's match a calculation with all the electrons."}, "notes": ["Sites are numbered by element in the order of the structure's list, and are given only where an element's atoms differ by 0.05 e or more.", "A Bader charge is not an oxidation state: in a salt it's usually smaller, and in an alloy it also counts how the atoms share the space.", "Our own script averages the atoms' charges, and gives any maximum of the density on a bond between two like atoms of a non-metal or metalloid to those atoms.", "Electrons between the atoms, as in an electride, count as an atom's unless the density has a maximum there.", "The values leave out spin–orbit coupling."], "values": {"mean_charges_e": {"Ca": 1.48, "Au": -0.86, "Ga": 0.34}, "charges_of_unlike_sites_e": {"Au1": -0.77, "Au2": -0.72, "Au3": -1.05}, "mean_basin_volumes_Å3": {"Ca": 15.3, "Au": 25.9, "Ga": 16.9}}, "structure": {"cell": {"a": 5.92, "b": 9.854, "c": 15.599}, "sites": [["Ca", "8i", 0, 0, 0.3613], ["Au", "4a", 0, 0, 0], ["Au", "8e", 0.25, 0.25, 0], ["Au", "8f", 0.25, 0.25, 0.25], ["Ga", "16m", 0, 0.1493, 0.1326]], "relaxed_in": "r²SCAN", "starting_structure": "a calculated one from the Alexandria database"}, "ground_state": {"method": "r²SCAN", "program": "our DFT code", "energy_above_hull_meV_per_atom": 106, "magnetic_order": "none"}, "run_times": {"this_property": ["Our DFT code, r²SCAN single point with Bader charges (11 atoms, 448 k-points): 27 s on 16 vCPUs (Intel Xeon)."]}}